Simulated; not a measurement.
{"formula": "MgAg2Cd", "space_group": "Fm-3m", "property": "Seebeck coefficient against doping and temperature", "of": {"carriers": "electrons"}, "method": {"name": "Boltzmann equation at a constant relaxation time, on HSE06's bands with spin–orbit coupling, as our own script fitted them to its levels and r²SCAN's", "program": "The DFT code and BoltzTraP2 26.3.1", "known_error": "In our tests on five undoped semimetals at 300 K, it had the wrong sign in two, and missed the measured coefficients by 8 to 79 μV/K, while it gave another, Fe₂VAl, a false gap of about 1 eV. In later tests with the DFT code on ScAs and WSi₂, whose bands overlap by over 1 eV, it had the right signs, and missed their small coefficients by up to 7 μV/K. Our only test on a doped crystal whose bands overlap by over 0.1 eV in r²SCAN was Cu₃SbSe₄, which is really a semiconductor, and there it missed measured coefficients by up to 370 μV/K."}, "notes": ["Each mass is that of one parabolic band with as many electrons and the same conductivity or Seebeck coefficient. Those are of the electrons alone, and count the undoped crystal's own among them. The Seebeck mass is null where no such band was found.", "While one sign of carrier conducts, the coefficient depends on how the relaxation time changes with energy, and not on its length. The second set of values has scattering in proportion to the density of states, which in doped crystals missed measurements by more, nearly always falling short, and sometimes had the wrong sign. Among undoped semimetals it had the measured sign in CoSi, NbP, NbAs, TaAs and ScAs, but on r²SCAN's bands not in Fe₂VAl.", "Doping only moves the Fermi level in the static crystal's bands, which is crude at 10²¹ per cm³. Phonon drag and polarons are left out, and whether the crystal can be so doped or so heated isn't calculated."], "caution": "Some of these results are doubtful; see the notes after them.", "values": {"seebeck_coefficient_microvolt_per_K": null}, "structure": {"cell": {"a": 6.64}, "sites": [["Mg", "4a", 0, 0, 0], ["Ag", "8c", 0.25, 0.25, 0.25], ["Cd", "4b", 0.5, 0.5, 0.5]], "relaxed_in": "r²SCAN", "starting_structure": "a measured one from the Crystallography Open Database"}, "ground_state": {"method": "r²SCAN", "program": "dft", "energy_above_hull_meV_per_atom": 0, "magnetic_order": "none"}, "notes_on_the_results": {"notes": ["The fit to HSE06's levels misses by more than our check allows. The interpolation misses further points by about 24 meV, which is more than our check allows. So the figures are only a guide, and aren't counted as this crystal's values.", "The bands are r²SCAN's, corrected by a fit to HSE06's own levels at 59 k-points. Near the edges the fit misses a point that is left out of it by about 40 meV, on average.", "The bands have an overlap of 6.55 eV, against an overlap of 6.01 eV in r²SCAN with spin–orbit coupling. A narrow gap or an overlap can change much with the method, and these results with it.", "Within 0.3 eV of their bottom, the conduction bands have minima at W (6 valleys). Valleys with a barrier of under 15 meV between them count as one.", "BoltzTraP2 interpolated the bands from 658 k-points that symmetry leaves distinct, and misses further points in and around the overlap by about 24 meV.", "If the real crystal has a gap, even HSE06 may leave it too narrow or closed, since the structure was relaxed without one, which can move the bonds that set it.", "The undoped crystal's own electrons and holes change the coefficient by 10 μV/K or more up to 10²¹ per cm³ at 300 K, up to 10²¹ at 600 K and up to 10²¹ at 900 K, and the second set's often at heavier doping and lower temperature too. Those values, of which some even have their sign reversed, hang on the overlap, and on giving electrons and holes the same relaxation time.", "The undoped values hang on the overlap, and the coefficient above all on the assumption that electrons and holes have the same relaxation time. At 300, 600 and 900 K the two sets disagree even in its sign, so the bands alone don't settle it.", "No doping that was calculated gives the coefficient the carriers' own sign, so they have no power factor.", "The remaining notes are on the crystal's structure and ground state.", "Learned potentials relaxed some other structures of this formula and put them higher, and DFT didn't calculate them, so one may still be lower."]}, "run_times": {"this_property": ["r²SCAN+SOC single point with band energies, 4 runs (4 atoms, 9×9×9 k-mesh): from 14 s (bands at 4 k-points) to 26 s (bands at 51 k-points) on 4 vCPUs (Intel Xeon), summing to 79 s.", "r²SCAN+SOC single point with band energies, 6 runs (4 atoms, 9×9×9 k-mesh): from 8 s (bands at 139 k-points) to 20 s (bands at 127 k-points) on 16 vCPUs, summing to 93 s.", "Gaussian-process model of a hybrid's correction to the bands, 4 runs: 1 to 2 s each on 4 vCPUs (AMD EPYC), summing to 7 s.", "HSE06+SOC single point with band energies, 3 runs (4 atoms, 4×4×4 k-mesh, light settings): from 17 s (bands at 28 k-points) to 23 s (bands at 3 k-points) on 16 vCPUs, summing to 57 s.", "BoltzTraP2, band interpolation and Boltzmann transport (4 atoms, 9 bands, 658 irreducible k-points): 34 s on 4 vCPUs (AMD EPYC).", "BoltzTraP2, band interpolation and search for valleys (4 atoms, 9 bands, 658 irreducible k-points): 28 s on 4 vCPUs (AMD EPYC).", "Together these used 50 vCPU-minutes."]}}